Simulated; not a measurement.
{"material": "Fm-3m Pd(100) on Pnma FeB(210)", "family": "joints between two conductors", "design": {"substrate": "FeB", "film": "Pd", "fit": 1}, "method": "One abrupt interface between two stoichiometric slabs in vacuum, at 0 K, with the film strained to the substrate. Indices are on the axes of each space group's standard setting. Each crystal was relaxed beforehand in r²SCAN+rVV10 in VASP. The learned potential PET-MAD ranked its faces and endings, and with D3 chose the arrangement, and but for magnetic metals and some other magnets set the film's thinning and inner displacements and each slab's far face, which DFT holds as they are. r²SCAN+rVV10 in our DFT code (PAW, 480 eV, dipole correction) relaxed up to 6 Å on each side of the interface, and the same atoms of each slab alone, for up to three pairs of endings. The values are those of the pair with the highest work of separation less the cost of its two cuts, which is the potential's less what the bare slabs gain in DFT.", "check_against_measurements": {"summary": "The works were compared with published values for 30 pairs. The 6 pairs of solid elements, whose values rest on estimated surface energies, were 0.27 J/m² off (root mean square), but the 24 of a metal on a carbide, nitride or boride, mostly measured as liquid drops and then raised by 28% (the median by which the solid metals' calculated surface energies exceed their liquids' measured surface tensions), were 1.3 J/m² too high on average, and their differences hardly beat predicting none (1.15 against 1.26 J/m²). The work functions of 41 faces, nearly all of elements, were 0.31 eV off, and 0.11 eV too low on average. Works between other compounds, and the distance, are unchecked. About a fifth of the library was added after this comparison: most of its magnets, ordered alloys and semimetals, every crystal of over 24 atoms, and those with Pr, Nd or a noble gas.", "properties": {"work of separation": {"bar": "missed, with an error in a change of 1.18 J/m², against a bar of 0.45 and 1.44 for predicting no change", "least_change_taken_as_resolved": "1.45 J/m²"}, "contact potential": {"bar": "missed, with an error in a change of 0.41 eV, against a bar of 0.30 and 0.82 for predicting no change", "least_change_taken_as_resolved": "0.45 eV"}}}, "warnings": ["r²SCAN often makes a magnetic metal's moments too large, as it may FeB's.", "Nothing tests how far the two crystals would react in time, or whether this interface could be grown. Other faces, endings or oxygen contents can give very different values."], "substrate": {"formula": "FeB", "space_group": "Pnma", "lattice_lengths_A": [5.477, 2.916, 4.067], "face": "(210)", "cells_in_the_ending": 1, "outer_planes_before_relaxing": "Fe₂B₂, Fe₂B₂ at 0.6 Å, Fe₂B₂ at 2.1 Å, Fe₂B₂ at 2.6 Å", "on_the_relaxed_bare_face": "each element's outermost atom lies at a depth of 0.0 Å for B and 0.3 Å for Fe", "bare_work_function_eV": 5.11}, "film": {"formula": "Pd", "space_group": "Fm-3m", "lattice_lengths_A": [3.897, 3.897, 3.897], "face": "(100)", "cells_in_the_ending": 1, "outer_planes_before_relaxing": "Pd, Pd at 1.9 Å", "note": "The lattice lengths are the unstrained crystal's, and the bare levels the strained film's.", "bare_work_function_eV": 5.13}, "fit": "4 cells of Pd(100) on 1 of FeB(210), with [001] along [001], in 32.5 Å² and 72 atoms; the film is strained by +4.4% and +2.6% in the plane and −5.5% along its normal", "values": {"work_of_separation_J_per_m2": 4.3, "shortest_distance_across_A": 2.0, "contact_potential_eV": 0.02}, "standard_errors": {}, "definitions": {"work_of_separation_J_per_m2": "The energy to part the interface into two relaxed slabs, with the film still strained.", "shortest_distance_across_A": "The shortest distance between an atom of the substrate and one of the film.", "contact_potential_eV": "The film's work function less the substrate's, on the bare faces that join."}, "search": ["the learned potential PET-MAD, with D3's dispersion, relaxed 32 placings, and has a work of separation of 4.70 J/m² for this one", "FeB ends, before relaxing and in one cell of its face, in Fe₂B₂, Fe₂B₂ at 0.6 Å, Fe₂B₂ at 2.1 Å, Fe₂B₂ at 2.6 Å", "the potential has no spin, and was given Cr in place of Fe", "in the search, magnetic FeB kept its bulk's structure throughout"], "other_endings": [], "bonding": "shortest distance across 2.00 Å (Pd–B, the film's atom first); contacts within 1.17 times their covalent radii and 0.7 Å of both atoms' shortest: Pd–B 18.4 per nm² at 2.00–2.33 Å, Pd–Fe 18.4 per nm² at 2.54–2.89 Å", "magnetism": ["bulk FeB is ferromagnetic, with 2.2 µB on Fe and 2.0 µB for each formula unit, which came lowest from 10 collinear starts in VASP's r²SCAN before it was relaxed, by 5 meV for each magnetic atom; longer and non-collinear orders weren't tried, and the real crystal's may differ", "in our DFT code's spheres, which differ from VASP's, its magnetic atoms nearest the interface have 2.2 to 2.4 µB on Fe, against 2.1 to 2.2 µB on Fe at the bare face; inside the slab they have 2.1 µB on Fe", "with spins started as in the bulk, the joined cell has 57.3 µB, and its parts 49.9"], "moments_of_the_structures_atoms_bohr_magnetons": [-0.14, -0.14, 2.6, 2.6, 2.2, 2.2, -0.06, -0.06, -0.06, -0.06, 2.14, 2.14, 2.13, 2.13, -0.06, -0.06, -0.05, -0.05, 2.1, 2.1, 2.1, 2.1, -0.05, -0.05, -0.06, -0.06, 2.08, 2.08, 2.07, 2.07, -0.05, -0.05, -0.06, -0.06, 2.13, 2.13, 2.12, 2.12, -0.06, -0.06, -0.07, -0.07, 2.18, 2.18, 2.36, 2.36, -0.09, -0.09, 0.33, 0.42, 0.44, 0.35, 0.24, 0.06, 0.33, 0.42, 0.44, 0.35, 0.24, 0.06, 0.33, 0.43, 0.43, 0.35, 0.21, 0.07, 0.33, 0.43, 0.43, 0.35, 0.21, 0.07], "structure": {"cell_A": [[4.067, 0.0, 0.0], [0.0, 8.0, 0.0], [0.0, 0.0, 35.84]], "symbols": "B B Fe Fe Fe Fe B B B B Fe Fe Fe Fe B B B B Fe Fe Fe Fe B B B B Fe Fe Fe Fe B B B B Fe Fe Fe Fe B B B B Fe Fe Fe Fe B B Pd Pd Pd Pd Pd Pd Pd Pd Pd Pd Pd Pd Pd Pd Pd Pd Pd Pd Pd Pd Pd Pd Pd Pd", "substrate_atoms": 48, "positions_from_the_learned_potential_A": [[1.57, 3.65, 7.13], [0.47, 7.65, 7.13], [0.48, 5.51, 7.27], [1.55, 1.51, 7.27], [3.58, 3.11, 7.7], [2.52, 7.11, 7.7], [2.5, 4.98, 7.84], [3.6, 0.98, 7.84], [1.57, 5.77, 9.12], [0.47, 1.77, 9.12], [0.48, 7.64, 9.26], [1.55, 3.64, 9.26], [3.58, 5.23, 9.69], [2.52, 1.23, 9.69], [2.5, 7.1, 9.84], [3.6, 3.1, 9.84], [1.57, 7.9, 11.12], [0.47, 3.9, 11.12], [0.48, 1.76, 11.26], [1.55, 5.76, 11.26], [3.58, 7.36, 11.69], [2.52, 3.36, 11.69], [2.5, 1.23, 11.83], [3.6, 5.23, 11.83], [1.57, 2.02, 13.11], [0.47, 6.02, 13.11], [0.48, 3.89, 13.26], [1.55, 7.89, 13.26], [3.58, 1.48, 13.69], [2.52, 5.48, 13.69], [2.5, 3.35, 13.83], [3.6, 7.35, 13.83], [1.57, 4.15, 15.11], [0.47, 0.15, 15.11], [0.48, 6.01, 15.25], [1.55, 2.01, 15.25], [3.58, 3.61, 15.68], [2.52, 7.61, 15.68], [2.5, 5.48, 15.82], [3.6, 1.48, 15.82], [1.57, 6.27, 17.11], [0.47, 2.27, 17.11], [0.48, 0.14, 17.25], [1.55, 4.14, 17.25], [3.58, 5.74, 17.68], [2.52, 1.74, 17.68], [2.5, 7.6, 17.82], [3.6, 3.6, 17.82], [1.02, 4.17, 28.71], [3.05, 4.17, 26.9], [1.02, 4.17, 25.08], [3.03, 4.17, 23.26], [0.96, 4.18, 21.41], [2.94, 4.16, 19.65], [1.02, 0.17, 28.71], [3.05, 0.17, 26.9], [1.02, 0.17, 25.08], [3.07, 0.17, 23.26], [1.07, 0.18, 21.41], [3.17, 0.16, 19.65], [3.05, 6.17, 28.71], [1.02, 6.17, 26.9], [3.05, 6.17, 25.08], [1.04, 6.17, 23.26], [3.12, 6.17, 21.43], [1.25, 6.25, 19.36], [3.05, 2.17, 28.71], [1.02, 2.17, 26.9], [3.05, 2.17, 25.08], [0.99, 2.17, 23.26], [2.99, 2.17, 21.43], [0.79, 2.25, 19.36]], "relaxed_positions_A": [[1.57, 3.65, 7.13], [0.47, 7.65, 7.13], [0.48, 5.51, 7.27], [1.55, 1.51, 7.27], [3.58, 3.11, 7.7], [2.52, 7.11, 7.7], [2.5, 4.98, 7.84], [3.6, 0.98, 7.84], [1.57, 5.77, 9.12], [0.47, 1.77, 9.12], [0.48, 7.64, 9.26], [1.55, 3.64, 9.26], [3.58, 5.23, 9.69], [2.52, 1.23, 9.69], [2.5, 7.1, 9.84], [3.6, 3.1, 9.84], [1.57, 7.9, 11.12], [0.47, 3.9, 11.12], [0.48, 1.76, 11.26], [1.55, 5.76, 11.26], [3.58, 7.36, 11.69], [2.52, 3.36, 11.69], [2.5, 1.23, 11.83], [3.6, 5.23, 11.83], [1.57, 2.02, 13.11], [0.47, 6.02, 13.11], [0.48, 3.89, 13.26], [1.55, 7.89, 13.26], [3.58, 1.48, 13.69], [2.52, 5.48, 13.69], [2.51, 3.35, 13.82], [3.59, 7.35, 13.82], [1.56, 4.14, 15.1], [0.47, 0.14, 15.1], [0.47, 6.0, 15.26], [1.57, 2.0, 15.26], [3.59, 3.6, 15.69], [2.51, 7.6, 15.69], [2.47, 5.47, 15.82], [3.64, 1.47, 15.82], [1.54, 6.24, 17.17], [0.5, 2.24, 17.17], [0.5, 0.11, 17.2], [1.54, 4.11, 17.2], [3.56, 5.72, 17.57], [2.54, 1.72, 17.57], [2.46, 7.59, 17.86], [3.64, 3.59, 17.86], [1.02, 4.21, 28.75], [3.05, 4.21, 26.94], [1.02, 4.21, 25.12], [3.03, 4.21, 23.27], [0.96, 4.23, 21.41], [2.92, 4.22, 19.62], [1.02, 0.21, 28.75], [3.05, 0.21, 26.94], [1.02, 0.21, 25.12], [3.07, 0.21, 23.27], [1.07, 0.23, 21.41], [3.18, 0.22, 19.62], [3.05, 6.21, 28.75], [1.02, 6.21, 26.94], [3.05, 6.21, 25.12], [1.03, 6.21, 23.27], [3.1, 6.21, 21.41], [1.21, 6.3, 19.35], [3.05, 2.21, 28.75], [1.02, 2.21, 26.94], [3.05, 2.21, 25.12], [1.0, 2.21, 23.27], [3.0, 2.21, 21.41], [0.82, 2.3, 19.35]], "largest_force_eV_per_A": 0.039}, "run_times": ["structure search with the learned potential PET-MAD and D3 (72 atoms): 107 s on 16 vCPUs (AMD EPYC).", "r²SCAN+rVV10 relaxation of a slab in our DFT code, 3 runs (24 to 72 atoms): 21 to 437 s each on 16 vCPUs (AMD EPYC).", "r²SCAN+rVV10 single point of a slab in our DFT code, 3 runs (24 to 72 atoms): 31 to 366 s each on 16 vCPUs (AMD EPYC, Intel Xeon)."]}